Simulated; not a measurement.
{"film": "amorphous Si₂N₂O", "guest": "Rh", "charge": "0", "method": "Plane-wave PAW DFT in our DFT code, at Γ, in fixed periodic cells with one added atom of the guest. Many starts were proposed by a learned potential, and r²SCAN found every structure here, with a cutoff of 330 eV, coarse grids and a held total spin. Energies are single points at those structures, with a free spin and the program's search for lower electronic states, in r²SCAN, r²SCAN+rVV10 and PBEsol at 570 eV, and in HSE06 and DD-PBE0 at 510 eV. (The cutoffs are smooth, and the program's warnings quote their upper ends, 10% higher.) Another method may prefer another site, spin or path than r²SCAN's. DD-PBE0 is PBE0 with 1/ε∞ of exact exchange, here 0.3. A full shell with a wide gap was tested for a magnetic state only in r²SCAN. There is no spin–orbit coupling, and no thermal or zero-point term. A cell's highest filled and lowest empty Kohn–Sham levels are given where they lie at the guest, shifted for its images, which can put them outside the gap.", "cells": "The film is modelled by 6 periodic cells, with no surface, which were chosen from 32 for a low energy, a wide gap and few dangling bonds. First the learned potential PET-MAD-S 1.6 quenched 1 from the melt at a median rate of about 60 K/ps, with springs to keep hot anions from pairing; learned NEP potentials quenched 5 from the melt at a median rate of about 4 K/ps and a chosen density, with springs against gas molecules, and the learned PET-MAD-S 1.6 annealed those. r²SCAN, in an earlier build of our DFT code, then aged each by keeping whichever of over 100 local disturbances lowered it, and r²SCAN+rVV10 relaxed it to zero stress. This record uses 3 of them.", "check_against_measurements": "This film and charge haven't been checked. In the method's main check, which it missed, singly charged ions' barriers in SiO₂ and As₂Se₃ were about a quarter too low. Six looser comparisons were from 56% too low to 31% too high, and four disputed or doubtful measurements were missed by factors of 2 to 9.", "known_errors": "Cells' barriers scatter by a median 21% of their mean. A missed chain leaves a barrier too high, and a missed site too low. Searched twice as hard from another seed, 11 barriers under 2.8 eV moved by a mean of 7% (37% at worst). Higher ones are usually too high: 11 moved by a mean of 12% (39% at worst), mostly downwards. The RPA, at r²SCAN's structures, differed from 113 full shells' barriers by a mean of 4%, and VASP's r²SCAN from 14 barriers by 1%. In cells four times as large, 9 barriers at charge +1 moved by a mean of 1.4%, and 3 other saddles weren't found again. Real films have rarer and deeper traps, and other defects, than a few small cells do.", "film_alone": {"atoms_in_a_cell": {"N": 44, "O": 22, "Si": 44}, "density_g_per_cm3": 2.84, "r²SCAN_permittivity_at_Γ_as_a_median_of_three_cells": {"static": 6.3, "optical": 3.3}, "gap_at_Γ_eV": {"r²SCAN": 3.74, "r²SCAN+rVV10": 3.68, "PBEsol": 3.19, "HSE06": 4.68, "DD-PBE0": 5.89}, "flaws_summed_over_these_cells": {"O with 3 bonds": 1, "Si with 5 bonds": 1, "N with 4 bonds": 1, "N with 2 bonds": 1}}, "definitions": "A cell's barrier is the highest top on the lowest chain of hops found that takes the guest from its lowest site to a site at least 10 Å away, and counts from the lowest site. The search, in r²SCAN, pulled the guest from the low sites in many directions, ran elastic bands between some of them, converged the saddles that mattered, and relaxed to both sides of each. The other methods were run only at the first site and r²SCAN's one or two highest tops, so they can miss their own highest. It's that atom's own barrier, with no field and no other defect. The charge is the whole cell's, and the barrier has no correction for its images. The film's strain energy is that of its atoms as they stand, with the guest taken away, over the untouched film. Its lasting change compares the last site with the first, each emptied and relaxed. Two of the film's atoms count as bonded up to 0.33 Å over their covalent radii's sum, unless both are Si, Ge, B or P and they share two or more N, O or C neighbours. A bond is listed as broken or made only if their distance also changes by over 0.5 Å, and a metal's contacts with metals, Si or Ge aren't listed.", "this_charge's_mean_energy_over_the_stablest_at_mid-gap_eV": {"r²SCAN": 0.21, "HSE06": 0.0}, "mean_barrier_eV": {"r²SCAN": 2.69, "r²SCAN+rVV10": 2.67, "PBEsol": 2.64, "HSE06": 2.59, "DD-PBE0": 2.59}, "methods_spread_percent_of_r²SCAN's": 4, "methods_agree_on_the_cells'_order": true, "rates": {"about": "log₁₀ of the rate a second of such a move, from each method's mean barrier, with an assumed prefactor of 10¹³ a second, no field, and the film and the charge unchanged. An error of 0.2 eV is 1.5 powers of ten at 400 °C.", "100 °C": {"r²SCAN": -23.3, "r²SCAN+rVV10": -23.1, "PBEsol": -22.7, "HSE06": -22.0, "DD-PBE0": -22.0, "r²SCAN's_slowest_and_fastest_cells": [-29.8, -15.8]}, "400 °C": {"r²SCAN": -7.1, "r²SCAN+rVV10": -7.0, "PBEsol": -6.8, "HSE06": -6.4, "DD-PBE0": -6.4, "r²SCAN's_slowest_and_fastest_cells": [-10.7, -3.0]}}, "by_cell": {"cell 1": {"search": "4 paths that a learned potential proposed, 340 pulls and 51 bands met 71 sites and 17 converged saddles, in 11,469 force calls, of which the last 3,727 gained little or nothing.", "barrier_eV": {"r²SCAN": 2.77, "r²SCAN+rVV10": 2.77, "PBEsol": 2.66, "HSE06": 2.68, "DD-PBE0": 2.7, "r²SCAN in VASP 6.6.1": 2.78}, "r²SCAN": {"lowest_site": {"film's_bonds_changed": "none", "neighbours_Å": "N 2.18, N 2.20, Si 2.23, Si 2.42, N 2.51, O 2.59", "guest's_Bader_charge_e": -0.18, "cell's_moment_μB": 1.0, "guest's_Hirshfeld_moment_μB": 0.78, "highest_filled_level": {"over_the_film's_valence_edge_eV": 0.66, "share_on_the_guest": 0.67}, "lowest_empty_level": {"over_the_film's_valence_edge_eV": 2.02, "share_on_the_guest": 0.7}, "film's_strain_energy_eV": 1.2, "atoms_within_3.6_Å_of_the_guest_xyz": "N -1.44 -1.31 -0.99; N 1.79 1.25 -0.23; Si 0.85 0.67 -1.95; Si -2.35 0.23 -0.54; N -1.88 1.46 0.78; O -0.27 -0.07 2.58; N 2.25 -0.47 1.79; Si 1.22 0.52 2.73; Si -0.54 -1.65 -2.52; N -0.23 -0.10 -3.13; Si 1.24 2.86 -0.62; Si 3.10 0.47 0.57; N 0.49 2.36 -2.10; Si -1.76 -2.86 -0.26; N 0.95 -2.42 -2.18; O -0.46 -3.31 0.61; O 2.27 0.02 -2.57; N -3.46 -0.49 0.63; Si -1.43 3.16 0.78"}, "highest_top": {"distance_from_the_lowest_site_Å": 3.9, "film's_bonds_changed_since_then": "none", "neighbours_Å": "N 2.04, O 2.06, Si 2.26, O 2.58", "guest's_Bader_charge_e": -0.06, "cell's_moment_μB": 1.0, "guest's_Hirshfeld_moment_μB": 0.87, "highest_filled_level": {"over_the_film's_valence_edge_eV": 1.06, "share_on_the_guest": 0.64}, "lowest_empty_level": {"over_the_film's_valence_edge_eV": 2.12, "share_on_the_guest": 0.78}, "film's_strain_energy_eV": 1.72, "atoms_within_3.6_Å_of_the_guest_xyz": "N 1.52 -1.12 -0.77; O -1.62 0.29 1.24; Si 1.94 -0.60 0.99; Si -0.56 -0.40 2.42; O 0.18 0.54 -2.51; Si -2.67 -0.57 0.25; Si 1.50 -0.43 -2.29; N 1.14 0.00 2.55; N -2.60 0.11 -1.43; Si -1.32 -0.09 -2.78; N -2.24 -2.23 -0.08; N 3.17 0.55 0.47; N -1.12 -2.06 2.39; N -1.10 -1.78 -2.69; Si 2.03 -2.72 -0.50"}, "hops": [{"top_eV": 2.45, "neighbours_at_the_top_Å": "N 2.10, N 2.21, Si 2.21, N 2.26, Si 2.55, O 2.65", "next_site_eV": 1.88, "neighbours_there_Å": "N 2.06, N 2.14, Si 2.33, N 2.39, O 2.61, N 2.64", "guest_moves_Å": 2.8, "film's_largest_move_Å": 0.4, "lesser_sites_passed": 1}, {"top_eV": 2.77, "neighbours_at_the_top_Å": "N 2.04, O 2.06, Si 2.26, O 2.58", "next_site_eV": 1.33, "neighbours_there_Å": "N 2.08, N 2.18, Si 2.19, O 2.38", "guest_moves_Å": 4.8, "film's_largest_move_Å": 0.5, "lesser_sites_passed": 3}, {"top_eV": 2.46, "neighbours_at_the_top_Å": "N 2.21, Si 2.24, N 2.28, O 2.31, N 2.33, Si 2.37, Si 2.44, O 2.63", "next_site_eV": 1.25, "neighbours_there_Å": "N 2.09, N 2.18, Si 2.18, O 2.52, N 2.55, O 2.61", "guest_moves_Å": 2.7, "film's_largest_move_Å": 0.5, "lesser_sites_passed": 1}, {"top_eV": 1.88, "neighbours_at_the_top_Å": "N 2.11, Si 2.13, N 2.27, N 2.45, N 2.60, N 2.67", "next_site_eV": 1.56, "neighbours_there_Å": "N 2.04, Si 2.16, N 2.20, N 2.38, Si 2.48, N 2.52", "guest_moves_Å": 1.7, "film's_largest_move_Å": 0.5}, {"top_eV": 2.49, "neighbours_at_the_top_Å": "N 1.97, Si 2.22, N 2.31, N 2.42, Si 2.56", "next_site_eV": 1.74, "neighbours_there_Å": "N 2.03, N 2.27, Si 2.33, N 2.36, Si 2.51, O 2.63", "guest_moves_Å": 1.6, "film's_largest_move_Å": 0.3}, {"top_eV": 2.46, "neighbours_at_the_top_Å": "N 2.15, N 2.16, N 2.40, Si 2.40, Si 2.48, O 2.62, O 2.63", "next_site_eV": 2.41, "neighbours_there_Å": "N 2.12, N 2.24, Si 2.37, N 2.39, Si 2.50, Si 2.50, O 2.51", "guest_moves_Å": 0.6, "film's_largest_move_Å": 0.7}], "film's_bonds_changed_at_the_end": "none", "lasting_change_in_the_film_eV": 0.0}}, "cell 2": {"search": "207 pulls and 40 bands met 69 sites and 17 converged saddles, in 7,906 force calls, of which the last 3,927 gained little or nothing.", "barrier_eV": {"r²SCAN": 2.13, "r²SCAN+rVV10": 2.08, "PBEsol": 2.0, "HSE06": 2.16, "DD-PBE0": 2.21}, "r²SCAN": {"lowest_site": {"film's_bonds_changed": {"broken": {"Si–N": 1}}, "neighbours_Å": "N 2.11, Si 2.19, N 2.34, O 2.41, O 2.65", "guest's_Bader_charge_e": -0.12, "cell's_moment_μB": 1.0, "guest's_Hirshfeld_moment_μB": 0.85, "highest_filled_level": {"over_the_film's_valence_edge_eV": 0.94, "share_on_the_guest": 0.63}, "lowest_empty_level": {"over_the_film's_valence_edge_eV": 2.62, "share_on_the_guest": 0.73}, "film's_strain_energy_eV": 1.71, "atoms_within_3.6_Å_of_the_guest_xyz": "N 1.24 -1.33 1.06; Si 1.96 0.41 -0.88; N -1.19 1.03 -1.73; O -0.86 -1.79 -1.35; O -1.44 1.15 1.91; Si -1.66 -0.63 -2.21; Si 0.10 -2.09 1.99; N 1.54 0.72 -2.57; N 2.45 1.87 0.01; O -1.24 -1.31 2.56; Si 0.15 1.78 -2.66; O 0.39 3.04 1.00; N 3.19 -0.79 -0.66; Si 2.69 -2.01 0.46; Si -1.54 -2.99 -0.48; Si -0.86 2.69 1.94; Si 1.36 3.21 -0.29; N -0.74 -3.27 1.00; Si -2.95 1.31 -1.43"}, "highest_top": {"distance_from_the_lowest_site_Å": 3.7, "film's_bonds_changed_since_then": {"made": {"Si–N": 1}}, "neighbours_Å": "N 2.29, O 2.31, N 2.57", "guest's_Bader_charge_e": 0.12, "cell's_moment_μB": 1.0, "guest's_Hirshfeld_moment_μB": 0.93, "highest_filled_level": {"over_the_film's_valence_edge_eV": 2.27, "share_on_the_guest": 0.81}, "lowest_empty_level": {"over_the_film's_valence_edge_eV": 3.29, "share_on_the_guest": 0.73}, "film's_strain_energy_eV": 0.42, "atoms_within_3.6_Å_of_the_guest_xyz": "N -2.06 -0.39 0.91; O 1.93 -0.77 -1.02; N -1.50 2.08 0.14; Si 2.07 0.66 -1.89; O 2.17 1.77 -0.71; N -0.06 -1.71 2.42; Si -2.28 1.26 1.51; Si -1.99 1.75 -1.51; Si -1.59 -0.97 2.44; O 1.95 0.18 2.47; Si -3.03 -0.82 -0.40; O -2.77 0.32 -1.53; Si 0.53 -2.92 1.27; Si -0.99 -2.78 -1.64; N -1.44 0.74 2.96; O -2.41 -2.15 -1.05; N 2.18 -2.48 1.08; Si 2.79 -2.03 -0.45; N 0.14 -2.09 -2.80; O -0.89 2.22 -2.59; N 1.07 0.76 -3.33"}, "hops": [{"top_eV": 1.83, "neighbours_at_the_top_Å": "N 2.10, Si 2.29, O 2.33, O 2.40, Si 2.58, N 2.67", "next_site_eV": 1.15, "neighbours_there_Å": "N 2.22, O 2.24, Si 2.45, N 2.45, Si 2.77", "guest_moves_Å": 3.7, "film's_largest_move_Å": 0.5}, {"top_eV": 2.13, "neighbours_at_the_top_Å": "N 2.29, O 2.31, N 2.57", "next_site_eV": 1.37, "neighbours_there_Å": "N 2.03, O 2.11, Si 2.26", "guest_moves_Å": 3.9, "film's_largest_move_Å": 0.3, "lesser_sites_passed": 2}, {"top_eV": 1.65, "top_is": "the highest point of a pull or a band, as no saddle converged", "neighbours_at_the_top_Å": "N 2.24, Si 2.27, O 2.43", "next_site_eV": 1.49, "neighbours_there_Å": "N 2.21, Si 2.39, Si 2.55, O 2.61, O 2.62, N 2.62", "guest_moves_Å": 1.7, "film's_largest_move_Å": 0.1}, {"top_eV": 1.81, "neighbours_at_the_top_Å": "N 2.07, O 2.34, Si 2.44", "next_site_eV": 1.3, "neighbours_there_Å": "O 2.16, Si 2.28, N 2.38, N 2.56, Si 2.58", "guest_moves_Å": 2.4, "film's_largest_move_Å": 0.4, "lesser_sites_passed": 1}, {"top_eV": 1.61, "neighbours_at_the_top_Å": "Si 2.23, N 2.35, O 2.45, N 2.47", "next_site_eV": 1.05, "neighbours_there_Å": "N 2.10, Si 2.29, O 2.37", "guest_moves_Å": 1.2, "film's_largest_move_Å": 0.6}, {"top_eV": 2.06, "neighbours_at_the_top_Å": "N 2.28, Si 2.29, N 2.44, O 2.47", "next_site_eV": 1.57, "neighbours_there_Å": "N 2.09, Si 2.27, O 2.33, N 2.51, N 2.55", "guest_moves_Å": 3.5, "film's_largest_move_Å": 0.4, "lesser_sites_passed": 1}], "film's_bonds_changed_at_the_end": {"made": {"Si–N": 1}}, "lasting_change_in_the_film_eV": 0.0}}, "cell 3": {"search": "13 paths that a learned potential proposed, 645 pulls (128 of them drawing together atoms of the film that had lost a bond) and 23 bands met 184 sites and 57 converged saddles, in 19,744 force calls, of which the last 7,629 gained little or nothing. It had gone on from a lower site that was found after it first ended.", "barrier_eV": {"r²SCAN": 3.17, "r²SCAN+rVV10": 3.17, "PBEsol": 3.25, "HSE06": 2.94, "DD-PBE0": 2.86}, "r²SCAN": {"lowest_site": {"film's_bonds_changed": {"broken": {"Si–N": 4, "Si–O": 2}, "made": {"Si–N": 3, "Si–O": 1}}, "neighbours_Å": "N 1.88, N 2.06, Si 2.27, Si 2.31, O 2.31", "guest's_Bader_charge_e": -0.36, "cell's_moment_μB": 1.0, "guest's_Hirshfeld_moment_μB": 0.5, "highest_filled_level": {"over_the_film's_valence_edge_eV": -0.26, "share_on_the_guest": 0.37}, "lowest_empty_level": {"over_the_film's_valence_edge_eV": 0.84, "share_on_the_guest": 0.45}, "film's_strain_energy_eV": 4.66, "atoms_within_3.6_Å_of_the_guest_xyz": "N 1.72 0.69 -0.32; N -1.23 -1.62 0.29; Si -1.42 1.73 0.40; Si -0.21 0.45 2.25; O 0.66 -1.08 -1.94; Si 1.42 1.34 -1.90; Si -0.15 -2.36 1.37; N -1.85 0.91 1.85; N 0.38 -1.19 2.59; Si -1.77 -2.16 -1.20; Si 1.04 -2.50 -1.37; N 1.18 -2.81 0.31; Si 2.70 1.23 0.96; O -0.57 3.09 0.70; N 0.24 1.05 -3.11; O 1.02 2.85 -1.43; N -1.93 -1.16 -2.60; O -2.67 2.27 -0.49; Si 0.89 3.45 0.06"}, "highest_top": {"distance_from_the_lowest_site_Å": 7.7, "film's_bonds_changed_since_then": {"broken": {"Si–N": 3, "Si–O": 1}, "made": {"Si–N": 4, "Si–O": 2}}, "neighbours_Å": "N 2.12, Si 2.15, N 2.19, O 2.25, N 2.44", "guest's_Bader_charge_e": -0.19, "cell's_moment_μB": 1.0, "guest's_Hirshfeld_moment_μB": 0.71, "highest_filled_level": {"over_the_film's_valence_edge_eV": 1.85, "share_on_the_guest": 0.54}, "film's_strain_energy_eV": 1.57, "atoms_within_3.6_Å_of_the_guest_xyz": "N -0.92 1.91 0.09; Si 1.35 -0.65 -1.55; N -0.38 0.17 -2.15; O 0.38 -0.17 2.22; N 2.23 -1.00 -0.05; Si -0.97 1.73 -1.55; Si 1.88 -0.61 1.66; O -1.59 -1.64 1.44; Si -1.17 -0.53 2.57; Si -2.02 2.10 1.28; O -2.09 0.79 2.33; Si 1.85 -2.69 0.28; O 1.22 -2.28 -2.05; N 0.26 -3.36 0.01; Si -0.94 -1.10 -3.13; O 2.22 -0.14 -2.81"}, "hops": [{"top_eV": 1.45, "neighbours_at_the_top_Å": "Si 2.18, N 2.18, N 2.24, O 2.26, Si 2.32, N 2.34, N 2.51", "next_site_eV": 0.51, "neighbours_there_Å": "N 2.10, Si 2.19, N 2.21, Si 2.30, O 2.31, N 2.59, N 2.63", "guest_moves_Å": 1.0, "film's_largest_move_Å": 1.3, "lesser_sites_passed": 1}, {"top_eV": 2.29, "neighbours_at_the_top_Å": "N 2.19, O 2.24, Si 2.39, O 2.50, N 2.64", "next_site_eV": 1.66, "neighbours_there_Å": "N 2.14, Si 2.22, O 2.42, O 2.44, N 2.64", "guest_moves_Å": 2.3, "film's_largest_move_Å": 1.6, "lesser_sites_passed": 3}, {"top_eV": 2.67, "neighbours_at_the_top_Å": "N 2.16, Si 2.22, O 2.39, O 2.41, N 2.70", "next_site_eV": 1.69, "neighbours_there_Å": "N 2.14, Si 2.23, O 2.40, O 2.45, N 2.68", "guest_moves_Å": 0.1, "film's_largest_move_Å": 1.3, "lesser_sites_passed": 1}, {"top_eV": 2.53, "neighbours_at_the_top_Å": "N 2.12, Si 2.49, N 2.63", "next_site_eV": 0.91, "neighbours_there_Å": "N 2.02, Si 2.33, N 2.33, N 2.43, Si 2.50", "guest_moves_Å": 6.4, "film's_largest_move_Å": 0.9, "lesser_sites_passed": 4}, {"top_eV": 3.17, "neighbours_at_the_top_Å": "N 2.12, Si 2.15, N 2.19, O 2.25, N 2.44", "next_site_eV": 1.72, "neighbours_there_Å": "N 2.11, N 2.21, Si 2.32, Si 2.53, N 2.65, O 2.67", "guest_moves_Å": 4.8, "film's_largest_move_Å": 0.9, "lesser_sites_passed": 2}, {"top_eV": 2.58, "neighbours_at_the_top_Å": "Si 2.29, Si 2.40, O 2.42, N 2.43, N 2.46, O 2.50", "next_site_eV": 2.57, "neighbours_there_Å": "N 2.26, Si 2.27, O 2.41, Si 2.43, O 2.47, N 2.60", "guest_moves_Å": 1.3, "film's_largest_move_Å": 0.5}], "film's_bonds_changed_at_the_end": {"broken": {"Si–N": 4, "Si–O": 1}, "made": {"Si–N": 4, "Si–O": 2}}, "lasting_change_in_the_film_eV": -0.25}}}, "doubts": ["Some of these results are doubtful; see the notes after them."], "notes_on_the_results": {"doubts": ["At the lowest site in cell 3, the guest binds to or undoes a flaw of the cell's own (N with 2 bonds), which may hold some of the charge, and may be rarer in a real film."]}, "run_times": ["further relaxations at one charge, in r²SCAN at the searches' cutoff, in our DFT code, 3 runs (111 atoms): 95 to 121 s each on one H100.", "a stretch of the search for hops, in r²SCAN at the searches' cutoff, in our DFT code, 7 runs (111 atoms): 711 to 2,147 s each on one H100.", "searches for saddles and their ends with a learned potential, and not DFT, 6 runs (111 atoms): 102 to 396 s each on one shared H100.", "saddles from proposed paths, in r²SCAN at the searches' cutoff, in our DFT code, 3 runs (111 atoms): 100 to 159 s each on one H100.", "bands that could complete a lower chain, in r²SCAN at the searches' cutoff, in our DFT code, 2 runs (111 atoms): 47 to 93 s each on one H100.", "single points in r²SCAN, with the search for lower states, in our DFT code, 10 runs (110 to 111 atoms): 38 to 1,924 s each on 8 vCPUs (AMD EPYC, AMD EPYC 9755, Intel Xeon).", "single points in r²SCAN, then r²SCAN+rVV10, then PBEsol, with the search for lower states, in our DFT code, 7 runs (111 atoms): 151 to 652 s each on 8 vCPUs (AMD EPYC, AMD EPYC 9755, Intel Xeon).", "single points in HSE06, then DD-PBE0, with the search for lower states, in our DFT code, 7 runs (111 atoms): 23 to 42 s each on one H100.", "relaxations of the film with the guest taken out, in r²SCAN at the searches' cutoff, in our DFT code, 4 runs (110 atoms): 159 to 376 s each on 4 vCPUs (AMD EPYC 9755, Intel Xeon)."]}